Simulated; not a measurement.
{"formula": "Hg2CdTe2S", "space_group": "Cmc2_1", "property": "orbital make-up of the electronic states", "method": {"name": "r²SCAN+rVV10, with Löwdin's projections of the states", "program": "our DFT code", "known_error": "In our tests on 61 crystals, our DFT code and VASP agreed within 0.05 eV on a centre and 1 point on a share nine times in ten, but another choice of orbitals often changes a share by 10 to 60% of itself, and typically moves a centre by 0.1 eV, or by 0.3 for an early metal's d and 0.7 for a metal's p."}, "notes": ["Our DFT code projects the states on free atoms' orbitals, made orthogonal by Löwdin's method, and our own script averages over energy, so counts and shares are approximate.", "A shell's centre is the mean energy of the middle 80% of its filled states, over all its element's atoms, and its marks are the means around their 10% and 90% points. Its count includes its share of the bonds, so a formally empty shell has one too.", "In our tests against measurement (in arXiv:1505.05245 and arXiv:2007.11150), r²SCAN put the d states of Zn and Cd 1.6 to 3.2 eV too high.", "Energies are from the valence-band top, and states are counted down to −17 eV. A shell may have gaps between its marks, so its centre is a mean and needn't be a level. Weight in a distant band can pull a mark far out, and the centre too.", "The shares of the highest filled and the lowest empty state are means over any states that are degenerate with them. Those within 0.3 eV can differ, since a flatter band nearby can outweigh that state.", "These states are calculated without spin–orbit coupling, which would split Hg 5d and Te 5p, and could mix or swap the make-up of the band edges.", "The remaining notes are on the crystal's structure and ground state.", "The ground state's two gaps alone don't show whether spin–orbit coupling has inverted the bands.", "With spin–orbit coupling a gap in r²SCAN+rVV10 is usually too narrow, unless the bands are inverted, so it needn't be nearer the real one than the gap without."], "caution": "Some of these results are doubtful; see the notes after them.", "structure": {"cell": {"a": 13.361, "b": 7.68, "c": 7.307}, "sites": [["Hg", "8b", 0.1575, 0.1805, 0], ["Cd", "4a", 0, 0.3595, 0.4562], ["Te", "8b", 0.1608, 0.1709, 0.6125], ["S", "4a", 0, 0.3436, 0.1097]], "relaxed_in": "r²SCAN+rVV10", "starting_structure": "a calculated one from the Alexandria database"}, "values": {"filled_shells": {"Hg 5d": {"electrons_per_atom": 10.0, "centre_eV": -6.75, "lower_mark_eV": -7.1, "upper_mark_eV": -5.8}, "Cd 4d": {"electrons_per_atom": 10.0, "centre_eV": -8.42, "lower_mark_eV": -8.6, "upper_mark_eV": -8.1}, "Te 5s": {"electrons_per_atom": 1.9, "centre_eV": -11.04, "lower_mark_eV": -11.5, "upper_mark_eV": -6.9}, "Te 5p": {"electrons_per_atom": 4.9, "centre_eV": -2.13, "lower_mark_eV": -5.7, "upper_mark_eV": -0.6}, "S 3p": {"electrons_per_atom": 5.1, "centre_eV": -2.88, "lower_mark_eV": -6.2, "upper_mark_eV": -1.1}}, "shares_within_0.3_eV_of_the_valence_band_top_percent": {"Te 5p": 67, "S 3p": 21, "Hg 5d": 7, "Cd 4d": 1, "the rest": 3}, "shares_within_0.3_eV_of_the_conduction_band_bottom_percent": {"Te 5s": 15, "Te 5p": 11, "S 3p": 5, "Hg 5d": 1, "the rest": 68}, "shares_of_the_highest_filled_state_percent": {"Te 5p": 62, "S 3p": 26, "Hg 5d": 8, "Cd 4d": 1, "the rest": 2}, "shares_of_the_lowest_empty_state_percent": {"Te 5s": 18, "S 3p": 1, "Te 5p": 1, "the rest": 78}}, "ground_state": {"method": "r²SCAN+rVV10", "program": "our DFT code", "energy_above_hull_meV_per_atom": 56, "magnetic_order": "none"}, "notes_on_the_results": {"notes": ["At the conduction-band bottom the band is so light that few k-points lie near it, so the shares within 0.3 eV of it may be off by 10 points.", "The rest of the states lies in shells that aren't named, such as most elements' outer s, or in no orbital, as between the atoms. At the conduction-band bottom it is so large that the named shells are a poor description. Most metals' empty p shells aren't projected on, so their neighbours' counts and shares take in part of that weight.", "The remaining notes are on the crystal's structure and ground state.", "In r²SCAN+rVV10, a gap as narrow as this crystal's is often half the real one, or less."]}, "run_times": {"this_property": ["Our DFT code, r²SCAN+rVV10 single point with density of states (12 atoms, 100 k-points, 648-point k-mesh for the density of states): 57 s on 16 vCPUs (AMD EPYC)."]}}